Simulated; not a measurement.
{"formula": "Mg2CuGa2", "space_group": "C2/m", "property": "optical response and colour of a metal", "method": {"name": "r²SCAN", "program": "dft", "known_error": "In our tests on 21 metals, its reflectance near 633 nm missed the measured one by 4 percentage points in the median, but by 19 to 28 in copper, TiN and AuAl₂, and in an earlier test by 38 in VN."}, "notes": ["The spectrum is that of independent particles, without local fields or spin–orbit coupling. The free electrons' damping isn't calculated, but taken as 0.1 eV. The transitions between bands are smeared by 0.1 eV, and their lifetimes, which would smooth peaks and dips, are left out.", "A reflectance is a flat surface's at normal incidence, and the colour is that of its mirror reflection in daylight. They and ε are means over polarisations. The film is free-standing and has that mean ε, and the sunlight is AM1.5G. The sphere is far smaller than the wavelength, and a value for a range is a mean over photon energy. The dip is the lowest clear local minimum from 390 to 750 nm, and its place is only rough.", "r²SCAN puts the filled d bands of Cu too high, so any transitions from them begin too low, in a true metal by some tenths of an eV.", "The lowest plasmon is taken as the first energy at which ε₁ rises through zero with an ε₂ under 2, or under 5 if that zero is sharp. The strongest peak of energy loss can lie far higher. Over 8 eV ε₁ often grazes zero, so the plasmon can be many eV wide, and another zero could have counted. Its energy hasn't been tested against measurement."], "values": {"unscreened_plasma_energy_of_free_electrons_eV": 6.38, "least_unscreened_plasma_energy_over_polarisations_eV": 5.67, "polarisation_of_plasmon_and_onset": "in the direction in which the crystal conducts best", "lowest_plasmon_eV": 13.46, "interband_onset_eV": null, "reflectance_percent": {"450 nm": 70, "550 nm": 59, "633 nm": 60, "650 nm": 61}, "permittivity_at_633_nm": {"ε1": -7.7, "ε2": 19}, "dip_in_reflectance": {"wavelength_nm": 580, "reflectance_percent": 56}, "interband_ε2": {"0.5 eV": 80, "0.75 eV": 58, "1 eV": 33, "1.25 eV": 25, "1.5 eV": 20, "2 eV": 18, "3 eV": 16, "5 eV": 3.4}, "plasmonic_quality_−ε1/ε2_at_633_nm": 0.4, "colour_CIELAB": {"L*": 82, "a*": 2, "b*": -9, "C*": 9}, "sunlight_absorbed_by_an_opaque_piece_percent": 29, "daylight_through_a_10_nm_film_percent": 19, "width_of_hyperbolic_range_eV": 0.0, "absorption_of_a_small_sphere_in_water_um2_per_um3": {"400 to 700 nm": 11, "700 to 1350 nm": 4.1}, "mean_interband_ε2_from_800_to_2500_nm": 40}, "structure": {"cell": {"a": 9.713, "b": 4.171, "c": 9.633, "beta": 116.02}, "sites": [["Mg", "4i", 0.0065, 0, 0.3304], ["Mg", "4i", 0.1832, 0, 0.1047], ["Cu", "4i", 0.2801, 0, 0.6574], ["Ga", "4i", 0.3514, 0, 0.4329], ["Ga", "4i", 0.4737, 0, 0.1173]], "relaxed_in": "r²SCAN", "starting_structure": "a calculated one from the Alexandria database"}, "ground_state": {"method": "r²SCAN", "program": "dft", "energy_above_hull_meV_per_atom": 39, "magnetic_order": "none"}, "notes_on_the_results": {"notes": ["The free electrons' plasma energy is 6.38 eV (6.8 along b, 6.6 at 11° from c and 5.7 at 15° from a). The plasmon is given for light polarised in the direction in which the crystal conducts best. That polarisation's ε₁ first rises through zero at 2.04 eV, but with an ε₂ of 14 that is too damped to count as a plasmon. The lowest zero that is sharp, or has little loss, is the plasmon at 13.46 eV.", "Up to 8 eV, the mean ε₂ of the transitions between bands has a local peak of 26 at 2.5 eV. For light polarised in the direction in which the crystal conducts best, the ε₂ of the transitions between bands is already over 1 at 0.3 eV, the lowest energy that is looked at, so no onset is given. A clear window, in which it stays under 1 just above the plasmon, is looked for only where the plasmon lies under 5 eV.", "At 633 nm, by axis, ε is −17 + 25i along c, −3.2 + 19i perpendicular to the bc plane and −2.7 + 13i along b. Depending on the polarisation, the reflectance runs from 51 to 72%, a contrast of 20 points by the unrounded values.", "Between 0.5 and 5 eV, a small sphere of it in water absorbs with its most prominent peak at 2.00 eV, where its cross-section for each volume is 11 μm² per μm³ and ε is −1.4 + 13i for the polarisation that absorbs most. By 5 eV that cross-section has risen further, to 106. The sphere's plasmon needs ε₁ near −3.5 and a small ε₂.", "From 2.05 eV to 2.48 eV, ε₁ is negative for one polarisation and positive for another. But to count as hyperbolic it has to be larger in size than ε₂ in both, and no such range is 0.05 eV wide. Within that stretch it comes nearest at 2.20 eV, where ε is −13 + 21i at 4° from c and 5.1 + 19i along b."]}, "run_times": {"this_property": ["r²SCAN single point with independent-particle optics (10 atoms, 450 k-points, 119 bands, k·p interpolation between the k-points): 61 s on 16 vCPUs (AMD EPYC)."]}}